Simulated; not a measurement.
{"formula": "CsBeP", "space_group": "P4/nmm", "property": "optical response and colour of a metal", "method": {"name": "r²SCAN+rVV10", "program": "dft", "known_error": "In our tests on 21 metals, its reflectance near 633 nm missed the measured one by 4 percentage points in the median, but by 19 to 28 in copper, TiN and AuAl₂, and in an earlier test by 38 in VN."}, "notes": ["The spectrum is that of independent particles, without local fields or spin–orbit coupling. The free electrons' damping isn't calculated, but taken as 0.1 eV. The transitions between bands are smeared by 0.1 eV, and their lifetimes, which would smooth peaks and dips, are left out.", "A reflectance is a flat surface's at normal incidence, and the colour is that of its mirror reflection in daylight. They and ε are means over polarisations. The film is free-standing and has that mean ε, and the sunlight is AM1.5G. The sphere is far smaller than the wavelength, and a value for a range is a mean over photon energy.", "Local fields would change ε most for light polarised perpendicular to its layers.", "The lowest plasmon is taken as the first energy at which ε₁ rises through zero with an ε₂ under 2, or under 5 if that zero is sharp. The strongest peak of energy loss can lie far higher. Over 8 eV ε₁ often grazes zero, so the plasmon can be many eV wide, and another zero could have counted. Its energy hasn't been tested against measurement."], "caution": "The crystal's structure or ground state is in some doubt; see the notes after the results.", "values": {"unscreened_plasma_energy_of_free_electrons_eV": 1.22, "least_unscreened_plasma_energy_over_polarisations_eV": 0.66, "polarisation_of_plasmon_and_onset": "across c", "lowest_plasmon_eV": 9.11, "interband_onset_eV": null, "reflectance_percent": {"450 nm": 19, "550 nm": 19, "633 nm": 15, "650 nm": 15}, "permittivity_at_633_nm": {"ε1": 4.9, "ε2": 1.4}, "interband_ε2": {"0.5 eV": 14, "0.75 eV": 4.1, "1 eV": 2.2, "1.25 eV": 1.7, "1.5 eV": 1.5, "2 eV": 1.3, "3 eV": 2.8, "5 eV": 6.6}, "colour_CIELAB": {"L*": 50, "a*": -6, "b*": -1, "C*": 6}, "sunlight_absorbed_by_an_opaque_piece_percent": 80, "daylight_through_a_10_nm_film_percent": 76, "width_of_hyperbolic_range_eV": 0.0, "absorption_of_a_small_sphere_in_water_um2_per_um3": {"400 to 700 nm": 7.2, "700 to 1350 nm": 6.6}, "mean_interband_ε2_from_800_to_2500_nm": 3.6}, "structure": {"origin_choice": 2, "cell": {"a": 3.824, "c": 12.434}, "sites": [["Cs", "2c", 0.25, 0.25, 0.2602], ["Be", "2a", 0.75, 0.25, 0], ["P", "2c", 0.25, 0.25, 0.9022]], "relaxed_in": "r²SCAN+rVV10", "starting_structure": "a calculated one, made by putting other elements into a structure from the Materials Project or the Crystallography Open Database and relaxing it with the learned potential PET-OMat"}, "ground_state": {"method": "r²SCAN+rVV10", "program": "dft", "energy_above_hull_meV_per_atom": 157, "magnetic_order": "none"}, "notes_on_the_results": {"notes": ["The free electrons' plasma energy is 1.22 eV (1.4 across c and 0.7 along c). The plasmon is given for light polarised across c, where the crystal conducts best. That polarisation's ε₁ first rises through zero at 1.04 eV, but with an ε₂ of 2.2 that is too damped to count as a plasmon. With such a loss a zero counts only if its width is under a fifth of its energy, and this one's width is 0.37 eV. The lowest zero that is sharp, or has little loss, is the plasmon at 9.11 eV.", "Up to 8 eV, the mean ε₂ of the transitions between bands has local peaks of 3.0 at 3.2 eV and 8.7 at 5.4 eV. For light polarised across c, the ε₂ of the transitions between bands is already over 1 at 0.3 eV, the lowest energy that is looked at, so no onset is given. A clear window, in which it stays under 1 just above the plasmon, is looked for only where the plasmon lies under 5 eV.", "Between 0.5 and 5 eV, a small sphere of it in water absorbs with its most prominent peak at 0.88 eV, where its cross-section for each volume is 18 μm² per μm³ and ε is −2.3 + 3.4i for the polarisation that absorbs most. By 5 eV that cross-section has risen further, to 36. The sphere's plasmon needs ε₁ near −3.5 and a small ε₂.", "From 5.80 eV to 6.55 eV, ε₁ is negative for one polarisation and positive for another, and that is the widest of several such stretches. But to count as hyperbolic it has to be larger in size than ε₂ in both, and no such range is 0.05 eV wide. Within that stretch it comes nearest at 5.99 eV, where ε is −1.2 + 6.9i across c and 1.1 + 6.3i along c.", "The remaining notes are on the crystal's structure and ground state.", "The crystal lies 157 meV per atom above another structure of this formula, one from OQMD in space group C2/m."]}, "run_times": {"this_property": ["r²SCAN+rVV10 single point with independent-particle optics (6 atoms, 324 k-points, 162-point k-mesh for the optics, 67 bands, k·p interpolation between the k-points): 35 s on 4 vCPUs (Intel Xeon)."]}}